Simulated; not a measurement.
{"formula": "TaMnIrPt", "space_group": "Pmmm", "property": "magnetic ground state among collinear orders", "method": {"name": "r²SCAN", "program": "dft", "known_error": "On metals of V to Ni other than oxides and halides in our tests, it told rightly whether a magnet has a net moment or is an antiferromagnet in 82 of 96, made strong magnets' net moments 14% too large on average, and gave moments to 13 of 22 that have no magnetic order. Its competing phases and elements may have used any of our builds. Put on one zero, their energies agreed within 0.13 meV per atom in nine of ten, but about one magnetic run in fifty ended in another state."}, "notes": ["The moments are spins alone, and a site's is that within a sphere whose radius is about 0.4 of its atom's shortest bond.", "The values with spin–orbit coupling rest on a further run, with no atom moved and the spins started along c. All the others leave it out.", "Moments that are too large can reverse the polarisation's sign, as they do in iron.", "In our tests r²SCAN made most magnetic metals' net moments too large, a few by over half. A weak moment can be several times too large, and even a large one may not be real."], "caution": "Some of these results are doubtful; see the notes after them.", "structure": {"cell": {"a": 3.879, "b": 3.816, "c": 4.036}, "sites": [["Ta", "1a", 0, 0, 0], ["Mn", "1d", 0.5, 0, 0.5], ["Ir", "1f", 0.5, 0.5, 0], ["Pt", "1g", 0, 0.5, 0.5]], "relaxed_in": "r²SCAN", "starting_structure": "a calculated one from the Alexandria database"}, "values": {"magnetic_order": "ferromagnetic", "kind_of_order_is_decided_in_this_method": true, "net_moment_μB_per_formula_unit": 2.87, "magnetisation_T": 0.56, "site_moments_μB": {"Ta": -0.42, "Mn": 3.36, "Ir": 0.11, "Pt": 0.05}, "spin_polarisation_at_fermi_level_percent": -78, "with_spin_orbit": {"sizes_of_spin_moments_μB": {"Ta": 0.4, "Mn": 3.36}, "net_spin_moment_μB_per_formula_unit": 2.88}, "without_it_on_the_same_k_points": {"sizes_of_spin_moments_μB": {"Ta": 0.42, "Mn": 3.36}, "net_spin_moment_μB_per_formula_unit": 2.86}, "list_of_orders": [{"order": "parallel spins", "energy_meV_per_magnetic_atom": 0}, {"order": "spins opposed in half of the Mn–Mn pairs at 3.82 Å, none at 3.88 Å and none at 4.04 Å", "energy_meV_per_magnetic_atom": 57}, {"order": "spins opposed in none of the Mn–Mn pairs at 3.82 Å, all at 3.88 Å and all at 4.04 Å", "energy_meV_per_magnetic_atom": 80}, {"order": "spins opposed in all of the Mn–Mn pairs at 3.82 Å, none at 3.88 Å and none at 4.04 Å", "energy_meV_per_magnetic_atom": 132}]}, "ground_state": {"method": "r²SCAN", "program": "dft", "energy_above_hull_meV_per_atom": 91}, "notes_on_the_results": {"notes": ["By their coarse meshes of k-points, the list's energies can be several meV off.", "The polarisation is averaged over about 0.1 eV, and is negative since it favours the minority spin.", "The opposed moments on Ta are too small to count in the order's name, and over 0.5 μB they would make it ferrimagnetic.", "This is the lowest state found from ten collinear starts. The list's distances and energies, per Mn, are from rougher runs with fewer k-points, on the structure relaxed from parallel spins. With the two compared states relaxed and with the full k-points, the best other state of short period (spins opposed in none of the pairs at 3.82 Å, all at 3.88 Å and all at 4.04 Å) lies 78 meV per Mn higher. An order that turns over less often, as with two layers up and two down, or unevenly, as with one spin in four, lies closer to parallel spins, at +57 meV per Mn in the rougher runs, but isn't counted as the best other state. The list leaves out further states, from +157 up."]}}